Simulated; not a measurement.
{"formula": "Ga3AlO6", "space_group": "R-3", "property": "point defect", "of": {"defect": "Mg on Ga's site", "site": ["Ga", "6c", 0, 0, 0.1784]}, "method": {"name": "HSE06 supercell at one k-point, with the atoms relaxed from where r²SCAN left them after a search in PBEsol, and corrected for its size, with r²SCAN's changes of energy in a larger supercell of 220 atoms", "program": "VASP 6.6.1, with our DFT code for the band gap and the permittivities, and pydefect 0.10.1 for the correction", "known_error": "Only two deep acceptors' levels were checked, which were 0.06 and 0.13 eV deeper than measured; it binds localised holes less deeply than our study in r²SCAN, by up to 2 eV in the widest gaps; those tests had no larger supercell and no relaxation in the hybrid."}, "notes": ["This Mg has no valence electron left to give once the defect's charge is −1, so at +1 the further holes are on the host's atoms. Only the nearest neighbours are listed, so longer bonds may be left out. An element's sites are numbered in the order in which the structure lists them.", "The remaining notes are on the crystal's structure and ground state.", "The gap in r²SCAN is typically 20 to 30% too narrow, by our tests."], "caution": "Some of these results are doubtful; see the notes after them.", "structure": {"cell": {"a": 4.929, "c": 26.675}, "sites": [["Ga", "6c", 0, 0, 0.0737], ["Ga", "6c", 0, 0, 0.1784], ["Ga", "6c", 0, 0, 0.3213], ["Al", "6c", 0, 0, 0.4258], ["O", "18f", 0.001, 0.2994, 0.3759], ["O", "18f", 0.0109, 0.6955, 0.1246]], "relaxed_in": "r²SCAN", "starting_structure": "an ordered model of a disordered alloy, made by putting other elements into a structure from the Materials Project or the Crystallography Open Database and relaxing it with the learned potential PET-OMat"}, "values": {"host_band_gap_eV": 5.29, "stable_charges": [2, 1, -1], "further_charges_may_be_stable": true, "transition_levels": [{"charges": "+2/+1", "above_valence_band_eV": 0.42, "below_conduction_band_eV": 4.86}, {"charges": "+1/-1", "above_valence_band_eV": 0.8, "below_conduction_band_eV": 4.49}]}, "ground_state": {"method": "r²SCAN", "program": "our DFT code", "energy_above_hull_meV_per_atom": 21, "magnetic_order": "none"}, "notes_on_the_results": {"notes": ["Charges from +3 to −1 were calculated, in a supercell of 80 atoms whose images lie 9.9 Å apart. There, at one mean-value k-point, away from Γ, VASP relaxed 63 defect structures with PBEsol, and then, with r²SCAN, the best at each charge that the defect held. A relaxation stops, often at its first step in the second functional, once it is predicted to gain under 4 meV more in the first or 8 meV in the second, and that gain is counted. One that runs out of steps may have up to 50 meV left. The size correction (after Kumagai and Oba) uses a static permittivity of 11.5 to 16.3 by axis. Each of three sites of Ga had its own search through the charges. The numbers here are for the site Ga2, on which the defect costs least in r²SCAN, to within 0.05 eV, at a charge of 0.", "VASP then relaxed the perfect cell and six of the defect's structures in HSE06, on the same lattice. The perfect cell's atoms hardly moved. The valence-band top is the perfect cell's highest level, moved by r²SCAN's step from its k-point to the true top. The gap of 5.29 eV is HSE06's by our DFT code on r²SCAN's structure, plus the 0.01 eV by which relaxing widened it at the cell's k-point.", "With r²SCAN, VASP also relaxed the states that are stable or nearly so in a larger supercell, of 220 atoms whose images lie 13.0 Å apart, and corrected them likewise. That changed their energies by +0.08 eV at +1, 0.00 eV at 0 and −0.01 eV at −1. HSE06 wasn't run in that cell, and its energies at those charges are given the same changes.", "As the Fermi level rises through the gap, the defect's charge goes from +2 to +1, then −1. (+2/+1) lies 0.42 eV above the valence-band top and 4.86 eV below the conduction-band bottom. (+1/−1) lies 0.80 eV above the valence-band top and 4.49 eV below the conduction-band bottom. It takes more than one electron at once, but there the charge 0 lies 0.02 eV higher, so near that a negative U isn't shown.", "Counting from the valence-band top, the study from r²SCAN's energies, in HSE06's gap of 5.28 eV on r²SCAN's structure, has (+1/0) unsettled at 0.18 eV; (0/−1) at 1.29 eV. That study's energy at a charge of 0 isn't plain r²SCAN's, whose self-interaction tends to spread a carrier. The trapped hole's energy is taken from its orbital, as calculated in the same structure without that carrier.", "At a charge of −1, it has 6 O at 1.99 to 2.15 Å, where Ga had 6 O at 1.92 to 2.10 Å. At a charge of +1, it has 6 O at 1.91 to 2.26 Å, where Ga had 6 O at 1.92 to 2.10 Å, and one O atom has moved 0.8 Å off its site, and two O have formed a bond of 1.49 Å. At a charge of +2, with one unpaired electron and 69% of the atoms' spin on one O, it has 6 O at 1.89 to 2.12 Å, where Ga had 6 O at 1.92 to 2.10 Å, and lies 0.3 Å off the site, and one O atom has moved 0.8 Å off its site, and two O have formed a bond of 1.48 Å.", "At a charge of +3 it can rearrange, but the best such structure that was found misses being stable by 0.57 eV where it comes nearest: it has 5 O at 1.84 to 2.12 Å, where Ga had 6 O at 1.92 to 2.10 Å (of which 1 O is now 2.50 Å away), and lies 0.7 Å off the site, and one O atom has moved 1.7 Å off its site, and two O have formed a bond of 1.43 Å.", "The defect's own relaxation in HSE06 gained 0.08 eV at +3, 0.53 eV at +2, 0.04 eV at +1, 0.41 eV at 0 and 0.01 eV at −1. With self-interaction taken out, the study in r²SCAN traps a hole 1.29 eV from the valence-band top, at a charge of 0. Methods can differ by half an eV or more on such a carrier, even on one structure.", "The following capture's numbers are only for information, and aren't settled, since one of its two states isn't counted as stable. At a charge of 0 the defect can capture an electron from the conduction-band bottom, which frees 4.51 eV. The atoms then move, by 2.4 amu^½ Å in mass-weighted distance, and give 1.49 eV to phonons, so the emission peaks at 3.02 eV. Of that relaxation, 0.40 eV is the correction for the cell's size, mostly for the ions' polarisation beyond it. The motion and its forces are only those within the cell. By the forces that set off that motion, the phonons' mean energy is 59 meV, and so the Huang–Rhys factor is 25. That makes the band 0.70 eV wide at half its height in the cold, and 0.77 eV at 300 K. The two states' parabolas cross 1.5 eV up, which is the classical barrier to capture without light. Any error in HSE06's gap passes into these energies. This capture is at the level (0/−1), 0.77 eV above the valence-band top and 4.51 eV below the conduction-band bottom. That isn't among the levels above, since the state at a charge of 0 misses being stable by 0.02 eV where it comes nearest. In that state, with one unpaired electron and 74% of the atoms' spin on one O, it has 6 O at 1.98 to 2.13 Å, where Ga had 6 O at 1.92 to 2.10 Å.", "The levels on the other sites are only for information, and are from r²SCAN's energies in the first supercell, counted from HSE06's valence-band top. On Ga3 it costs 0.05 eV less in mid-gap, and has (+1/0) unsettled at 0.13 eV; (0/−1) at 1.12 eV. On Ga1 it costs 0.04 eV more in mid-gap, and has (+1/0) unsettled at 0.12 eV; (0/−1) at 1.28 eV.", "In the study in r²SCAN, the last hole at a charge of +2 is bound hardly more deeply, if at all, than one that traps itself in the perfect crystal, which gains 0.72 eV with its self-interaction avoided. So it may belong or pass to the host, and that charge may not be stable. HSE06 often makes so wide a gap too narrow, by a few tenths of an eV or, in the widest, by over 2 eV, so levels may lie further from one edge or both than is given, and one just inside the true gap may be missed."]}, "run_times": {"this_property": ["Our DFT code, r²SCAN single point (20 atoms, 50 k-points): 4 s on 4 vCPUs (AMD EPYC).", "Our DFT code, HSE06 single point with band energies (20 atoms, 32 k-points, bands at 2 k-points): 32 s on 16 vCPUs (AMD EPYC).", "Our DFT code, r²SCAN single point with band energies (20 atoms, 108 k-points, bands at 4 k-points): 10 s on 4 vCPUs (AMD EPYC).", "Our DFT code, r²SCAN DFPT Γ-point phonons, permittivity and Born charges with their ground state (20 atoms, 50 k-points, further k-points of its own for the field's response): 22 s on 16 vCPUs (AMD EPYC).", "pydefect, finite-size charge corrections, 87 runs: 2 to 4 s each on 4 vCPUs, summing to 3.4 min.", "Its runs, timed or not, include those on the perfect crystal, and the semilocal search for the defect's structures."]}}